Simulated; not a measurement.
{"formula": "Bi4O7", "space_group": "P-1", "property": "electric field gradients and quadrupole couplings", "method": {"name": "r²SCAN", "program": "dft", "known_error": "In our tests on 74 crystals, 83 quadrupole couplings of various elements lay typically 10% from the measured ones, and within 25% four times in five, though small ones can be far off."}, "notes": ["The gradients are for atoms at rest. Vzz is the tensor's principal value of largest size. A coupling is the size of eQVzz/h, for the isotope's tabulated quadrupole moment Q (Stone, IAEA, INDC(NDS)-0833, 2021, and for Bi arXiv:2503.19488). A site's number counts its element's sites in the structure's order. The gradients are calculated with harder PAW data than usual, which can change the gradients at elements other than Bi by about a tenth.", "Spin–orbit coupling is left out, which can move the gradients at and beside Bi. In our tests it moved some heavy elements' by next to nothing, and Bi's in Bi₂Se₃ by over half.", "The remaining notes are on the crystal's structure and ground state.", "The gap in r²SCAN is typically 20 to 30% too narrow, by our tests."], "caution": "Some of these results are doubtful; see the notes after them.", "structure": {"cell": {"a": 6.77, "b": 7.01, "c": 7.816, "alpha": 72.7, "beta": 88.79, "gamma": 76.6}, "sites": [["Bi", "1a", 0, 0, 0], ["Bi", "1b", 0, 0, 0.5], ["Bi", "2i", 0.2635, 0.4889, 0.3809], ["Bi", "2i", 0.2737, 0.5203, 0.8749], ["Bi", "2i", 0.4842, 0.0067, 0.7586], ["O", "2i", 0.1115, 0.9113, 0.7733], ["O", "2i", 0.102, 0.6819, 0.535], ["O", "2i", 0.1068, 0.6836, 0.1302], ["O", "2i", 0.2859, 0.0462, 0.4371], ["O", "2i", 0.2842, 0.0677, 0.0237], ["O", "2i", 0.4758, 0.376, 0.6905], ["O", "2i", 0.4739, 0.3386, 0.132]], "relaxed_in": "r²SCAN", "starting_structure": "a measured one from the Crystallography Open Database"}, "values": {"sites": {"Bi1": {"Vzz_1e21_V_per_m2": 10.5, "asymmetry": 0.35, "Vzz_axis": "at 71° to its shortest bond (to O)", "isotope": "209Bi", "quadrupole_coupling_size_MHz": 107, "highest_NQR_line_MHz": 17.7}, "Bi2": {"Vzz_1e21_V_per_m2": 22.7, "asymmetry": 0.94, "Vzz_axis": "at 89° to its shortest bond (to O)", "isotope": "209Bi", "quadrupole_coupling_size_MHz": 231, "highest_NQR_line_MHz": 35.6}, "Bi3": {"Vzz_1e21_V_per_m2": -34.0, "asymmetry": 0.26, "Vzz_axis": "at 55° to its shortest bond (to O)", "isotope": "209Bi", "quadrupole_coupling_size_MHz": 347, "highest_NQR_line_MHz": 57.5}, "Bi4": {"Vzz_1e21_V_per_m2": -52.6, "asymmetry": 0.4, "Vzz_axis": "at 20° to its shortest bond (to O)", "isotope": "209Bi", "quadrupole_coupling_size_MHz": 537, "highest_NQR_line_MHz": 88.3}, "Bi5": {"Vzz_1e21_V_per_m2": -21.1, "asymmetry": 0.41, "Vzz_axis": "at 35° to its shortest bond (to O)", "isotope": "209Bi", "quadrupole_coupling_size_MHz": 215, "highest_NQR_line_MHz": 35.4}, "O1": {"Vzz_1e21_V_per_m2": 9.29, "asymmetry": 0.84, "isotope": "17O", "quadrupole_coupling_size_MHz": 5.75, "highest_NQR_line_MHz": 1.56}, "O2": {"Vzz_1e21_V_per_m2": 9.24, "asymmetry": 0.57, "isotope": "17O", "quadrupole_coupling_size_MHz": 5.72, "highest_NQR_line_MHz": 1.62}, "O3": {"Vzz_1e21_V_per_m2": 10.8, "asymmetry": 0.54, "isotope": "17O", "quadrupole_coupling_size_MHz": 6.66, "highest_NQR_line_MHz": 1.9}, "O4": {"Vzz_1e21_V_per_m2": 11.4, "asymmetry": 0.39, "isotope": "17O", "quadrupole_coupling_size_MHz": 7.06, "highest_NQR_line_MHz": 2.06}, "O5": {"Vzz_1e21_V_per_m2": 9.69, "asymmetry": 0.58, "isotope": "17O", "quadrupole_coupling_size_MHz": 6.0, "highest_NQR_line_MHz": 1.7}, "O6": {"Vzz_1e21_V_per_m2": 4.96, "asymmetry": 0.92, "isotope": "17O", "quadrupole_coupling_size_MHz": 3.07, "highest_NQR_line_MHz": 0.824}, "O7": {"Vzz_1e21_V_per_m2": -5.14, "asymmetry": 0.66, "isotope": "17O", "quadrupole_coupling_size_MHz": 3.18, "highest_NQR_line_MHz": 0.89}}}, "ground_state": {"method": "r²SCAN", "program": "dft", "energy_above_hull_meV_per_atom": 0, "magnetic_order": "none"}, "notes_on_the_results": {"notes": ["By Löwdin's projections, Bi2's p orbital along the axis of Vzz holds 0.56 electrons, and the two across it 0.57 each on average; Bi3's p orbital along the axis of Vzz holds 0.65 electrons, and the two across it 0.52 each on average; Bi4's p orbital along the axis of Vzz holds 0.62 electrons, and the two across it 0.50 each on average. These counts move charge from anions to cations, so they compare only between sites with like neighbours, and to about 0.03 electron. So small an imbalance says little about the gradient.", "Where the asymmetry is near 1, Vzz's sign and axis say little."]}, "run_times": {"this_property": ["r²SCAN single point with electric field gradients (22 atoms, 120 k-points, 800 eV cutoff): 35 s on 16 vCPUs (AMD EPYC).", "r²SCAN single point (22 atoms, 120 k-points): 12 s on 16 vCPUs (AMD EPYC).", "Together these used 13 vCPU-minutes."]}}